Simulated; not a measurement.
{"formula": "CaCd5Cl12", "space_group": "C2/m", "property": "refractive index and optical absorption", "method": {"name": "r²SCAN+rVV10 by independent particles, moved to HSE06's gap, without excitons, local fields, phonons or spin–orbit coupling", "program": "dft", "known_error": "In our tests on 54 crystals with direct gaps over 1.2 eV, it missed the refractive index measured below the gap by 3% on average, while Abbe numbers were about a quarter too high, and absorption near the edge was often only half the measured."}, "notes": ["Local fields would lower the index and the absorption most for light polarised perpendicular to its layers. In our tests on four layered semiconductors, that index less the one within the layers was 0.2 to 0.6 too high, so a large birefringence may be half the real one, and a small one many times too small or of the wrong sign.", "The onsets rest on HSE06's gap, which is too narrow in such halides, and leave out excitons, which lower a real edge and so take back part of that error. In our tests on five, that gap lay from 1.5 eV under the measured edge of absorption to 0.3 above it.", "The remaining notes are on the crystal's structure and ground state.", "The gap of a halide in r²SCAN+rVV10 is typically 25 to 35% too narrow, by our tests."], "values": {"refractive_index_at_long_wavelengths": 1.82, "electronic_permittivity": 3.3, "refractive_index_at_589_nm": 1.85, "refractive_index_at_589_nm_by_polarisation": {"perpendicular to the ab plane": 1.82, "along b": 1.86, "along a": 1.86}, "birefringence_at_long_wavelengths": 0.04, "birefringence_at_589_nm": 0.042, "abbe_number": 38, "onset_of_direct_absorption_at_1_per_μm_eV": 5.25, "onset_above_band_gap_eV": 0.15, "onset_of_direct_absorption_at_10_per_μm_eV": 5.94, "direct_absorption_at_589_nm_per_μm": 0, "efficiency_of_an_ideal_solar_cell_0.5_μm_thick_by_direct_absorption_percent": 0.0}, "structure": {"cell": {"a": 6.696, "b": 11.598, "c": 11.842, "beta": 100.87}, "sites": [["Ca", "2a", 0, 0, 0], ["Cd", "2d", 0, 0.5, 0.5], ["Cd", "4g", 0, 0.3333, 0], ["Cd", "4h", 0, 0.1667, 0.5], ["Cl", "4i", 0.1254, 0, 0.3774], ["Cl", "4i", 0.3023, 0, 0.8748], ["Cl", "8j", 0.1263, 0.3335, 0.3784], ["Cl", "8j", 0.2137, 0.172, 0.1252]], "relaxed_in": "r²SCAN+rVV10", "starting_structure": "a calculated one from the Alexandria database"}, "ground_state": {"method": "r²SCAN+rVV10", "program": "dft", "energy_above_hull_meV_per_atom": 11, "magnetic_order": "none"}, "notes_on_the_results": {"notes": ["Every transition is moved up by 0.81 eV, which makes the least direct gap 5.17 eV, as in HSE06. The band gap in HSE06 is 5.09 eV, and without phonons nothing is absorbed between the two. The calculated cell is nearly 3 copies of a smaller one, whose bands it folds together, so the least direct gap here may be an indirect gap of that smaller cell.", "The transition across r²SCAN+rVV10's least direct gap, at Γ in this cell's folded zone, is allowed: its Kane energy 2|p|²/m is 1.74 eV, as a mean over polarisations. That is summed over the 3 transitions within about 0.03 eV of the lowest.", "Some polarisation reaches 1 per μm at 5.19 eV, and at 5.52 eV all of them do, a spread of 0.33 eV. The first polarisation lies perpendicular to the ab plane and the last along a, 90° apart.", "Up to 12 eV, the mean ε₂, smoothed by 0.1 eV, has peaks of 4.4 at 7.9 eV, 6.2 at 8.7 eV and 4.9 at 11.3 eV."]}, "run_times": {"this_property": ["HSE06 single point with band energies (18 atoms, 12 k-points, bands at 7 k-points): 36 s on 16 vCPUs (Intel Xeon).", "r²SCAN+rVV10 single point with independent-particle optics (18 atoms, 45 k-points, 185 bands, k·p interpolation between the k-points): 51 s on 16 vCPUs (Intel Xeon).", "r²SCAN+rVV10 single point with independent-particle optics (18 atoms, 45 k-points, 1 k-point for the optics, 47 empty bands): 21 s on 16 vCPUs (Intel Xeon).", "Together these used 29 vCPU-minutes."]}}